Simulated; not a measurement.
{"formula": "Tl2PbCr2O8", "space_group": "R-3m", "property": "refractive index and optical absorption", "method": {"name": "r²SCAN by independent particles, moved to HSE06's gap, without excitons, local fields, phonons or spin–orbit coupling", "program": "dft", "known_error": "In our tests on 54 crystals with direct gaps over 1.2 eV, it missed the refractive index measured below the gap by 3% on average, while Abbe numbers were about a quarter too high, and absorption near the edge was often only half the measured."}, "notes": ["Local fields would lower the index and the absorption most for light polarised perpendicular to its layers. In our tests on four layered semiconductors, that index less the one within the layers was 0.2 to 0.6 too high, so a large birefringence may be half the real one, and a small one many times too small or of the wrong sign. If p, d or f levels of Tl and Pb form a band edge, spin–orbit coupling mixes them, which can shrink the spread between polarisations.", "The chromate ion also absorbs light below this gap, by an excitation within the ion, so the gap is no edge of absorption. The onsets and the Abbe number are then too high, and the index too low.", "The onsets share the error of HSE06's gap. We have no test on chromates, and in our tests on 35 oxides of other early transition metals with wide gaps, HSE06 lay 1.0 eV above the measured edge of absorption on average.", "Coordinates of k are in the reciprocal axes of the conventional cell.", "The remaining notes are on the crystal's structure and ground state.", "The gap in r²SCAN is typically 20 to 30% too narrow, by our tests.", "With spin–orbit coupling a gap in r²SCAN is usually too narrow, so it needn't be nearer the real one than the gap without."], "caution": "Some of these results are doubtful; see the notes after them.", "values": {"refractive_index_at_long_wavelengths": 2.32, "electronic_permittivity": 5.36, "refractive_index_at_589_nm": 2.46, "refractive_index_at_589_nm_by_polarisation": {"across c": 2.49, "along c": 2.39}, "birefringence_at_long_wavelengths": 0.048, "birefringence_at_589_nm": 0.101, "abbe_number": 11, "onset_of_direct_absorption_at_1_per_μm_eV": 3.32, "onset_above_band_gap_eV": 0.23, "onset_of_direct_absorption_at_10_per_μm_eV": 3.36, "direct_absorption_at_589_nm_per_μm": 0, "efficiency_of_an_ideal_solar_cell_0.5_μm_thick_by_direct_absorption_percent": 2.0}, "structure": {"cell": {"a": 5.747, "c": 21.72}, "sites": [["Tl", "6c", 0, 0, 0.2008], ["Pb", "3a", 0, 0, 0], ["Cr", "6c", 0, 0, 0.3959], ["O", "6c", 0, 0, 0.3211], ["O", "18h", 0.1569, 0.8431, 0.5794]], "relaxed_in": "r²SCAN", "starting_structure": "a calculated one from the Materials Cloud three-dimensional crystals database, as copied in the data set Massive Atomic Diversity"}, "ground_state": {"method": "r²SCAN", "program": "dft", "energy_above_hull_meV_per_atom": 0, "magnetic_order": "none"}, "notes_on_the_results": {"notes": ["Every transition is moved up by 0.79 eV, which makes the least direct gap 3.32 eV, as in HSE06. The band gap in HSE06 is 3.09 eV, and without phonons nothing is absorbed between the two.", "The transition across r²SCAN's least direct gap, at the zone-boundary point k = (0, 0, 1.5), is allowed: its Kane energy 2|p|²/m is 1.52 eV, as a mean over polarisations (2.3 across c and 0.00 along c). That is summed over the 2 transitions within about 0.03 eV of the lowest.", "Some polarisation reaches 1 per μm at 3.32 eV, and at 3.60 eV all of them do, a spread of 0.27 eV. By axis, it is first reached at 3.32 eV across c and 3.60 eV along c.", "Up to 10 eV, the mean ε₂, smoothed by 0.1 eV, has 6 peaks, of which the lowest in energy and the most prominent are 4.6 at 3.7 eV, 5.2 at 5.5 eV, 8.4 at 7.6 eV and 4.5 at 9.4 eV.", "Sunlight (AM1.5G) offers 1.4 mA/cm² above the band gap of 3.09 eV, of which a film 500 nm thick on a mirror, with no reflection at its front, absorbs 0.8 by direct transitions. With only the radiative loss of a perfect absorber with that gap, a film's efficiency would be 2.0%.", "Spin–orbit coupling, which is left out, narrows the least direct gap by 0.22 eV, and may move the onsets by as much."]}, "run_times": {"this_property": ["HSE06 single point with band energies (13 atoms, 50 k-points, bands at 4 k-points): 21 s on 16 vCPUs (AMD EPYC).", "r²SCAN single point with independent-particle optics (13 atoms, 108 k-points, 111 bands, k·p interpolation between the k-points): 42 s on 4 vCPUs (AMD EPYC).", "r²SCAN single point with independent-particle optics (13 atoms, 108 k-points, 1 k-point for the optics, 32 empty bands): 13 s on 4 vCPUs (AMD EPYC).", "Together these used 9.3 vCPU-minutes."]}}